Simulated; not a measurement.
{"formula": "Bi2WO4(TeO3)2", "space_group": "C2/c", "property": "infrared spectrum", "method": {"name": "r²SCAN+rVV10, from the harmonic vibrations at Γ and the Born charges, with the response to a field in r²SCAN", "program": "dft", "known_error": "In our tests of r²SCAN on 200 measured infrared and Raman lines of 41 crystals, half of the frequencies were within 1.6% and nine in ten within 7%, soft ones worst, but no intensity was compared with a measurement."}, "notes": ["By symmetry, the optical modes are 22Ag + 23Bg, seen in Raman spectra alone; and 21Au + 21Bu, seen in infrared spectra alone.", "Only a few kinds of bond are examined in naming a mode's motion, so it may also stretch others.", "The lines are at their harmonic, transverse frequencies. Stability away from Γ wasn't calculated. Intensities are areas, averaged over directions and for a mole of the formula as it's written. A relative one has the largest as 100, and is null where symmetry forbids the line. Brackets give the direction of the field that is absorbed. Only the main shares of the kinetic energy are given.", "The values leave out spin–orbit coupling.", "The remaining notes are on the crystal's structure and ground state.", "Without spin–orbit coupling, a wide gap in r²SCAN+rVV10 of an oxide of Bi is typically within about 10% of the measured edge of absorption.", "With spin–orbit coupling a gap in r²SCAN+rVV10 is usually too narrow, so it needn't be nearer the real one than the gap without."], "caution": "The crystal's structure or ground state is in some doubt; see the notes after the results.", "values": {"infrared_active_lines": 42, "strongest_line_cm-1": 547, "its_intensity_km_per_mol": 4192, "total_intensity_km_per_mol": 17096, "highest_polar_longitudinal_frequency_cm-1": 899, "lines": [{"frequency_cm-1": 43, "symmetry": "Bu (⊥ b)", "relative_intensity": 0, "raman_active": false, "kinetic_energy": "Bi 64%, Te 18%, O 15%"}, {"frequency_cm-1": 46, "symmetry": "Au (∥ b)", "relative_intensity": 0, "raman_active": false, "kinetic_energy": "Bi 62%, Te 25%"}, {"frequency_cm-1": 58, "symmetry": "Bg", "relative_intensity": null, "raman_active": true, "kinetic_energy": "W 43%, Bi 25%, O 22%"}, {"frequency_cm-1": 67, "symmetry": "Ag", "relative_intensity": null, "raman_active": true, "kinetic_energy": "Bi 59%, W 15%"}, {"frequency_cm-1": 77, "symmetry": "Bu (⊥ b)", "relative_intensity": 2, "raman_active": false, "kinetic_energy": "O 32%, W 31%, Bi 30%"}, {"frequency_cm-1": 79, "symmetry": "Ag", "relative_intensity": null, "raman_active": true, "kinetic_energy": "Bi 36%, Te 35%, W 15%"}, {"frequency_cm-1": 79, "symmetry": "Bg", "relative_intensity": null, "raman_active": true, "kinetic_energy": "Bi 49%, W 25%, O 17%"}, {"frequency_cm-1": 85, "symmetry": "Au (∥ b)", "relative_intensity": 5, "raman_active": false, "kinetic_energy": "Bi 50%, W 19%, O 18%"}, {"frequency_cm-1": 89, "symmetry": "Bg", "relative_intensity": null, "raman_active": true, "kinetic_energy": "Bi 74%"}, {"frequency_cm-1": 92, "symmetry": "Bg", "relative_intensity": null, "raman_active": true, "kinetic_energy": "Bi 49%, Te 27%, O 20%"}, {"frequency_cm-1": 96, "symmetry": "Ag", "relative_intensity": null, "raman_active": true, "kinetic_energy": "Bi 64%, Te 19%"}, {"frequency_cm-1": 101, "symmetry": "Bu (⊥ b)", "relative_intensity": 6, "raman_active": false, "kinetic_energy": "O 52%, Bi 31%, W 15%"}, {"frequency_cm-1": 102, "symmetry": "Au (∥ b)", "relative_intensity": 1, "raman_active": false, "kinetic_energy": "Bi 59%, O 18%"}, {"frequency_cm-1": 114, "symmetry": "Au (∥ b)", "relative_intensity": 1, "raman_active": false, "kinetic_energy": "Te 66%, Bi 17%, O 17%"}, {"frequency_cm-1": 115, "symmetry": "Bu (⊥ b)", "relative_intensity": 3, "raman_active": false, "kinetic_energy": "Te 39%, Bi 31%, O 27%"}, {"frequency_cm-1": 119, "symmetry": "Bg", "relative_intensity": null, "raman_active": true, "kinetic_energy": "O 62%, Bi 32%"}, {"frequency_cm-1": 121, "symmetry": "Ag", "relative_intensity": null, "raman_active": true, "kinetic_energy": "Bi 91%"}, {"frequency_cm-1": 128, "symmetry": "Bg", "relative_intensity": null, "raman_active": true, "kinetic_energy": "Te 48%, O 25%, Bi 18%"}, {"frequency_cm-1": 133, "symmetry": "Bu (⊥ b)", "relative_intensity": 13, "raman_active": false, "kinetic_energy": "O 43%, Te 27%, Bi 27%"}, {"frequency_cm-1": 137, "symmetry": "Au (∥ b)", "relative_intensity": 4, "raman_active": false, "kinetic_energy": "O 62%, Te 18%, Bi 18%"}, {"frequency_cm-1": 140, "symmetry": "Ag", "relative_intensity": null, "raman_active": true, "kinetic_energy": "Te 43%, O 32%"}, {"frequency_cm-1": 141, "symmetry": "Bg", "relative_intensity": null, "raman_active": true, "kinetic_energy": "Te 58%, O 21%"}, {"frequency_cm-1": 146, "symmetry": "Au (∥ b)", "relative_intensity": 1, "raman_active": false, "kinetic_energy": "O 48%, Te 21%, Bi 20%"}, {"frequency_cm-1": 146, "symmetry": "Ag", "relative_intensity": null, "raman_active": true, "kinetic_energy": "Te 44%, O 40%"}, {"frequency_cm-1": 148, "symmetry": "Bu (⊥ b)", "relative_intensity": 4, "raman_active": false, "kinetic_energy": "Te 48%, O 23%, Bi 21%"}, {"frequency_cm-1": 155, "symmetry": "Au (∥ b)", "relative_intensity": 0, "raman_active": false, "kinetic_energy": "Te 44%, O 28%, Bi 21%"}, {"frequency_cm-1": 161, "symmetry": "Ag", "relative_intensity": null, "raman_active": true, "kinetic_energy": "Te 55%, O 29%, Bi 15%"}, {"frequency_cm-1": 170, "symmetry": "Bg", "relative_intensity": null, "raman_active": true, "kinetic_energy": "Te 51%, W 19%, Bi 17%"}, {"frequency_cm-1": 172, "symmetry": "Bu (⊥ b)", "relative_intensity": 3, "raman_active": false, "kinetic_energy": "O 41%, W 29%, Te 29%"}, {"frequency_cm-1": 180, "symmetry": "Ag", "relative_intensity": null, "raman_active": true, "kinetic_energy": "O 58%, Te 25%"}, {"frequency_cm-1": 186, "symmetry": "Bu (⊥ b)", "relative_intensity": 2, "raman_active": false, "kinetic_energy": "O 66%, Te 17%, W 16%"}, {"frequency_cm-1": 190, "symmetry": "Bg", "relative_intensity": null, "raman_active": true, "kinetic_energy": "O 55%, Te 16%"}, {"frequency_cm-1": 198, "symmetry": "Bg", "relative_intensity": null, "raman_active": true, "kinetic_energy": "O 56%, W 24%, Te 15%"}, {"frequency_cm-1": 224, "symmetry": "Bg", "relative_intensity": null, "raman_active": true, "kinetic_energy": "O 85%"}, {"frequency_cm-1": 225, "symmetry": "Ag", "relative_intensity": null, "raman_active": true, "kinetic_energy": "O 81%"}, {"frequency_cm-1": 226, "symmetry": "Au (∥ b)", "relative_intensity": 0, "raman_active": false, "kinetic_energy": "O 79%, Te 18%"}, {"frequency_cm-1": 232, "symmetry": "Bu (⊥ b)", "relative_intensity": 16, "raman_active": false, "kinetic_energy": "O 73%, W 15%"}, {"frequency_cm-1": 243, "symmetry": "Bu (⊥ b)", "relative_intensity": 5, "raman_active": false, "kinetic_energy": "O 86%"}, {"frequency_cm-1": 246, "symmetry": "Au (∥ b)", "relative_intensity": 0, "raman_active": false, "kinetic_energy": "O 70%"}, {"frequency_cm-1": 264, "symmetry": "Ag", "relative_intensity": null, "raman_active": true, "kinetic_energy": "O 93%"}, {"frequency_cm-1": 268, "symmetry": "Bg", "relative_intensity": null, "raman_active": true, "kinetic_energy": "O 88%"}, {"frequency_cm-1": 277, "symmetry": "Au (∥ b)", "relative_intensity": 11, "raman_active": false, "kinetic_energy": "O 88%"}, {"frequency_cm-1": 281, "symmetry": "Bu (⊥ b)", "relative_intensity": 0, "raman_active": false, "kinetic_energy": "O 95%"}, {"frequency_cm-1": 283, "symmetry": "Ag", "relative_intensity": null, "raman_active": true, "kinetic_energy": "O 87%"}, {"frequency_cm-1": 291, "symmetry": "Ag", "relative_intensity": null, "raman_active": true, "kinetic_energy": "O 90%"}, {"frequency_cm-1": 292, "symmetry": "Bg", "relative_intensity": null, "raman_active": true, "kinetic_energy": "O 97%"}, {"frequency_cm-1": 295, "symmetry": "Bu (⊥ b)", "relative_intensity": 23, "raman_active": false, "kinetic_energy": "O 78%"}, {"frequency_cm-1": 302, "symmetry": "Au (∥ b)", "relative_intensity": 1, "raman_active": false, "kinetic_energy": "O 94%"}, {"frequency_cm-1": 309, "symmetry": "Ag", "relative_intensity": null, "raman_active": true, "kinetic_energy": "O 94%"}, {"frequency_cm-1": 311, "symmetry": "Bg", "relative_intensity": null, "raman_active": true, "kinetic_energy": "O 94%"}, {"frequency_cm-1": 334, "symmetry": "Au (∥ b)", "relative_intensity": 22, "raman_active": false, "kinetic_energy": "O 96%"}, {"frequency_cm-1": 335, "symmetry": "Bg", "relative_intensity": null, "raman_active": true, "kinetic_energy": "O 84%"}, {"frequency_cm-1": 335, "symmetry": "Bu (⊥ b)", "relative_intensity": 7, "raman_active": false, "kinetic_energy": "O 95%"}, {"frequency_cm-1": 363, "symmetry": "Au (∥ b)", "relative_intensity": 0, "raman_active": false, "kinetic_energy": "O 98%"}, {"frequency_cm-1": 371, "symmetry": "Ag", "relative_intensity": null, "raman_active": true, "kinetic_energy": "O 100%"}, {"frequency_cm-1": 375, "symmetry": "Bu (⊥ b)", "relative_intensity": 6, "raman_active": false, "kinetic_energy": "O 93%"}, {"frequency_cm-1": 392, "symmetry": "Au (∥ b)", "relative_intensity": 4, "raman_active": false, "kinetic_energy": "O 97%"}, {"frequency_cm-1": 393, "symmetry": "Bg", "relative_intensity": null, "raman_active": true, "kinetic_energy": "O 98%"}, {"frequency_cm-1": 397, "symmetry": "Ag", "relative_intensity": null, "raman_active": true, "kinetic_energy": "O 99%"}, {"frequency_cm-1": 413, "symmetry": "Bg", "relative_intensity": null, "raman_active": true, "kinetic_energy": "O 98%"}, {"frequency_cm-1": 422, "symmetry": "Ag", "relative_intensity": null, "raman_active": true, "kinetic_energy": "O 97%"}, {"frequency_cm-1": 433, "symmetry": "Bu (⊥ b)", "relative_intensity": 7, "raman_active": false, "kinetic_energy": "O 96%"}, {"frequency_cm-1": 448, "symmetry": "Au (∥ b)", "relative_intensity": 6, "raman_active": false, "kinetic_energy": "O 97%"}, {"frequency_cm-1": 451, "symmetry": "Ag", "relative_intensity": null, "raman_active": true, "kinetic_energy": "O 98%"}, {"frequency_cm-1": 457, "symmetry": "Bg", "relative_intensity": null, "raman_active": true, "kinetic_energy": "O 97%"}, {"frequency_cm-1": 473, "symmetry": "Au (∥ b)", "relative_intensity": 4, "raman_active": false, "kinetic_energy": "O 97%"}, {"frequency_cm-1": 473, "symmetry": "Bu (⊥ b)", "relative_intensity": 5, "raman_active": false, "kinetic_energy": "O 96%"}, {"frequency_cm-1": 547, "symmetry": "Bu (⊥ b)", "relative_intensity": 100, "raman_active": false, "kinetic_energy": "O 91%", "motion": "stretches W–O"}, {"frequency_cm-1": 574, "symmetry": "Bg", "relative_intensity": null, "raman_active": true, "kinetic_energy": "O 90%", "motion": "stretches Te–O"}, {"frequency_cm-1": 576, "symmetry": "Ag", "relative_intensity": null, "raman_active": true, "kinetic_energy": "O 90%", "motion": "stretches Te–O"}, {"frequency_cm-1": 588, "symmetry": "Au (∥ b)", "relative_intensity": 31, "raman_active": false, "kinetic_energy": "O 91%", "motion": "stretches Te–O"}, {"frequency_cm-1": 589, "symmetry": "Bu (⊥ b)", "relative_intensity": 27, "raman_active": false, "kinetic_energy": "O 91%", "motion": "stretches Te–O"}, {"frequency_cm-1": 627, "symmetry": "Au (∥ b)", "relative_intensity": 0, "raman_active": false, "kinetic_energy": "O 92%", "motion": "stretches Te–O"}, {"frequency_cm-1": 629, "symmetry": "Bu (⊥ b)", "relative_intensity": 10, "raman_active": false, "kinetic_energy": "O 93%", "motion": "stretches Te–O"}, {"frequency_cm-1": 644, "symmetry": "Ag", "relative_intensity": null, "raman_active": true, "kinetic_energy": "O 92%", "motion": "stretches Te–O"}, {"frequency_cm-1": 647, "symmetry": "Bg", "relative_intensity": null, "raman_active": true, "kinetic_energy": "O 95%", "motion": "stretches W–O and Te–O"}, {"frequency_cm-1": 690, "symmetry": "Au (∥ b)", "relative_intensity": 25, "raman_active": false, "kinetic_energy": "O 94%", "motion": "stretches Te–O"}, {"frequency_cm-1": 691, "symmetry": "Ag", "relative_intensity": null, "raman_active": true, "kinetic_energy": "O 93%", "motion": "stretches Te–O and W–O"}, {"frequency_cm-1": 719, "symmetry": "Bu (⊥ b)", "relative_intensity": 13, "raman_active": false, "kinetic_energy": "O 94%", "motion": "stretches Te–O"}, {"frequency_cm-1": 726, "symmetry": "Bg", "relative_intensity": null, "raman_active": true, "kinetic_energy": "O 94%", "motion": "stretches Te–O"}, {"frequency_cm-1": 733, "symmetry": "Au (∥ b)", "relative_intensity": 1, "raman_active": false, "kinetic_energy": "O 93%"}, {"frequency_cm-1": 742, "symmetry": "Bg", "relative_intensity": null, "raman_active": true, "kinetic_energy": "O 91%", "motion": "stretches W–O"}, {"frequency_cm-1": 747, "symmetry": "Ag", "relative_intensity": null, "raman_active": true, "kinetic_energy": "O 95%"}, {"frequency_cm-1": 771, "symmetry": "Bu (⊥ b)", "relative_intensity": 29, "raman_active": false, "kinetic_energy": "O 89%", "motion": "stretches W–O"}, {"frequency_cm-1": 783, "symmetry": "Bg", "relative_intensity": null, "raman_active": true, "kinetic_energy": "O 89%", "motion": "stretches W–O"}, {"frequency_cm-1": 889, "symmetry": "Au (∥ b)", "relative_intensity": 5, "raman_active": false, "kinetic_energy": "O 97%", "motion": "stretches W–O"}, {"frequency_cm-1": 892, "symmetry": "Ag", "relative_intensity": null, "raman_active": true, "kinetic_energy": "O 98%", "motion": "stretches W–O"}]}, "structure": {"cell": {"a": 12.478, "b": 5.584, "c": 12.224, "beta": 91.19}, "sites": [["Bi", "8f", 0.0921, 0.2443, 0.0463], ["W", "4e", 0, 0.8142, 0.25], ["Te", "8f", 0.1928, 0.2682, 0.3581], ["O", "8f", 0.0021, 0.0961, 0.8998], ["O", "8f", 0.0761, 0.3942, 0.4383], ["O", "8f", 0.1101, 0.3849, 0.7409], ["O", "8f", 0.1156, 0.1096, 0.2453], ["O", "8f", 0.2186, -0.0024, 0.4499]], "relaxed_in": "r²SCAN+rVV10", "starting_structure": "a calculated one from the Materials Project"}, "ground_state": {"method": "r²SCAN+rVV10", "program": "dft", "energy_above_hull_meV_per_atom": 0, "magnetic_order": "none"}, "notes_on_the_results": {"notes": ["The Born charges, as means over directions and each element's atoms, are 5.02 for Bi, 6.60 for W, 4.27 for Te and −2.52 for O. A line's dipole needn't follow from the mean Born charges, since their principal values run from 2.92 to 5.36 for Te and from −5.05 to −1.03 for O.", "The remaining notes are on the crystal's structure and ground state.", "The ground state's band edges weren't searched for again with spin–orbit coupling, so its gap with that may be too wide."]}, "run_times": {"this_property": ["r²SCAN+rVV10 finite-difference Γ-point phonons with their ground state (30 atoms, 24 k-points): 11 min on 16 vCPUs (Intel Xeon).", "r²SCAN DFPT permittivity and Born charges with their ground state (30 atoms, 24 k-points, further k-points of its own for the field's response): 24 s on 16 vCPUs (AMD EPYC).", "Together these used 2.9 vCPU-hours."]}}